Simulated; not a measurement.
{"formula": "Ag2Rh3O8", "space_group": "C2/m", "property": "electric field gradients and quadrupole couplings", "method": {"name": "r²SCAN", "program": "dft", "known_error": "In our tests on 74 crystals, none a known magnet or with a U, 83 quadrupole couplings lay typically 10% from the measured ones, but small ones can be far off, and in four salts with nearly degenerate d orbitals Fe's Mössbauer splittings were mostly 1.6 to 3 times too large."}, "notes": ["The gradients are for atoms at rest. Vzz is the tensor's principal value of largest size. A coupling is the size of eQVzz/h, for the isotope's tabulated quadrupole moment Q (Stone, IAEA, INDC(NDS)-0833, 2021). A site's number counts its element's sites in the structure's order.", "The remaining notes are on the crystal's structure and ground state.", "Without a U, r²SCAN can turn an insulating oxide or halide with moments into a metal.", "r²SCAN can give a metal moments that are too large, or that the real one lacks, and can choose the wrong order."], "caution": "Some of these results are doubtful; see the notes after them.", "values": {"sites": {"Ag": {"Vzz_1e21_V_per_m2": 4.81, "asymmetry": 0.51}, "Rh1": {"Vzz_1e21_V_per_m2": -4.96, "asymmetry": 0.68}, "Rh2": {"Vzz_1e21_V_per_m2": -2.92, "asymmetry": 0.96}, "O1": {"Vzz_1e21_V_per_m2": -2.79, "asymmetry": 0.57, "Vzz_axis": "at 90° to its shortest bond (to Rh)", "isotope": "17O", "quadrupole_coupling_size_MHz": 1.73, "highest_NQR_line_MHz": 0.491}, "O2": {"Vzz_1e21_V_per_m2": -7.25, "asymmetry": 0.06, "Vzz_axis": "along a", "isotope": "17O", "quadrupole_coupling_size_MHz": 4.49, "highest_NQR_line_MHz": 1.35}, "O3": {"Vzz_1e21_V_per_m2": -5.71, "asymmetry": 0.46, "isotope": "17O", "quadrupole_coupling_size_MHz": 3.53, "highest_NQR_line_MHz": 1.02}}}, "structure": {"cell": {"a": 11.559, "b": 6.091, "c": 5.229, "beta": 118.11}, "sites": [["Ag", "4i", 0.3018, 0, 0.797], ["Rh", "2a", 0, 0, 0], ["Rh", "4h", 0, 0.2574, 0.5], ["O", "4i", 0.0996, 0, 0.7677], ["O", "4i", 0.3912, 0, 0.2747], ["O", "8j", 0.0984, 0.2229, 0.2898]], "relaxed_in": "r²SCAN", "starting_structure": "a calculated one from the Alexandria database"}, "ground_state": {"method": "r²SCAN", "program": "dft", "energy_above_hull_meV_per_atom": 103, "magnetic_order": "ferromagnetic", "kind_of_order_is_decided_in_this_method": false}, "notes_on_the_results": {"notes": ["By Löwdin's projections, O1's p orbital along the axis of Vzz holds 1.68 electrons, and the two across it 1.62 each on average; O2's p orbital along the axis of Vzz holds 1.72 electrons, and the two across it 1.55 each on average; O3's p orbital along the axis of Vzz holds 1.70 electrons, and the two across it 1.57 each on average. These counts move charge from anions to cations, so they compare only between sites with like neighbours, and to about 0.03 electron. In our tests an imbalance of under 0.2 electron followed the gradient poorly.", "At Ag, Rh1 and Rh2, a coarser mesh of k-points may change the gradient by up to a quarter, or by 0.04 × 10²¹ V/m² where it is small.", "The gradients are those of the magnetic state, whose order, uneven filling of the orbitals or slight distortion can give a site a gradient or an asymmetry that the structure's symmetry forbids. Where it makes a site's atoms differ, the largest is given. Vzz runs from −5.71 to −5.21 at O3 and from −2.92 to +1.53 at Rh2. An NQR line leaves out the hyperfine field of that order, which would split it.", "Where the asymmetry is near 1, Vzz's sign and axis say little.", "The remaining notes are on the crystal's structure and ground state.", "Started from a learned potential's guess instead, DFT relaxes the crystal into another form, with space group C2/m and 12.40 Å³ per atom, which is 8 meV per atom lower, and which the energy above the hull doesn't count.", "In its magnetic order, a distortion shifts atoms by up to 0.02 Å, which is averaged out in the structure that is given.", "The ground state leaves out spin–orbit coupling, which is strong on Rh, and can change or remove the moments, and with them the order and any gap."]}, "run_times": {"this_property": ["r²SCAN single point with electric field gradients, 2 runs (13 atoms, spin-polarised): 1.9 min (576 k-points) and 6.5 min (1,152 k-points) on 16 vCPUs (Intel Xeon).", "r²SCAN single point (13 atoms, 576 k-points, spin-polarised): 2.3 min on 16 vCPUs (Intel Xeon).", "Together these used 2.9 vCPU-hours."]}}